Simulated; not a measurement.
{"fragment": "CCHCHCHC", "formula": "C5H3", "face": "ScSi(010)", "about": "Part of a network of reactions for the thermal atomic layer deposition of ScSi on itself. The slab was cut from the crystal at rev-vdW-DF2's lattice (a = 3.975, b = 9.870, c = 3.658 Å), and is 7.6 Å thick, with its lowest 50% of atoms held and Sc and Si outermost. In rev-vdW-DF2 it had the lowest surface energy of 26 endings of 9 low-index faces that aren't polar, each in its smallest cell, at chemical potentials midway between those of the film's equilibria with its two neighbouring solids. In rev-vdW-DF2's tests of this slab with Cl, CO and an adatom, a finer k-mesh than the energies' moved an energy of adsorption by up to 0.01 eV (0.6%), a wider cell (where the site was the same) by 0.007 eV (0.3%), and more held layers by 0.02 eV (1.1%), where the percentages are of those energies' mean size. Its low work function can bring the program's warning of density in the vacuum, but 7.5 Å more vacuum moved the energies of HN(CH₃)₂, CH₃ and Br by at most 0.001 eV (0.1% of their binding).", "method": "Plane-wave PAW DFT. rev-vdW-DF2 made the structures and vibrations, from starts that learned potentials proposed, and r²SCAN+rVV10, optB88-vdW and RPBE are single points on those structures. optB88-vdW is close kin to rev-vdW-DF2, so their agreement shows little, and RPBE has no dispersion, so it binds large fragments too weakly. A star marks what is adsorbed. Each fragment is alone in its cell on a clean face, where a film that grows is crowded and rough. Energies are electronic, with no zero-point energy unless they say so. The slab is Sc32Si32, with its lowest 32 atoms held, in a cell of 1.16 nm² by 25 Å, with a dipole correction. Its k-mesh is 2×2 shifted for structures and 3×3 for energies, which are extrapolated from a Gaussian smearing of 0.2 eV. Each energy had a search for lower electronic states. rev-vdW-DF2's also tested for a magnet, and the other methods have spin only where it found one. Free molecules and solids were relaxed in rev-vdW-DF2 too, in cells and meshes of their own, and each method has one cutoff for them and the slab. Atoms count as bonded within 1.22 times the sum of their covalent radii plus 0.1 Å, and hollows of different stacking aren't told apart. Wavenumbers are with the slab held still, so by the reduced mass the stretch of a bond to one of its atoms is too low, by up to about half where that atom is much the lighter.", "search": "The learned potential PET-MAD relaxed 112 starts, which were made by docking it at random sites. It then tried 96 changes to the lowest. Another learned potential relaxed 144 more starts. DFT relaxed 5 of the proposed structures.", "known_errors": ["Against 9 binding energies of H, O and small molecules on Ru, Rh and Ir, derived from measurements, the mean absolute error was 0.33 eV (29% of the mean size) in rev-vdW-DF2, 0.49 (43%) in r²SCAN+rVV10, 0.33 (29%) in optB88-vdW and 0.29 (25%) in RPBE. In rev-vdW-DF2, all of them were too strong. RPBE's error is mostly that of NH₃ and two alkanes, which it binds too weakly or not at all. In rev-vdW-DF2, 7 differences between them of over 0.2 eV (0.61 on average) were 25% off, and 100% had the right sign. So rev-vdW-DF2 missed our pass mark (0.2 eV and 25%, with differences under 50% off and 85% right in sign). Trends between faces are barely tested. No measured case had a halogen, a precursor or a large ligand, or was on Mo or a compound.", "A random 75 early fragments were searched again, about three times as hard and from another seed. In rev-vdW-DF2 that found a state over 0.1 eV lower (3% of a mean formation energy) in 6 of them, by at most 0.8 eV. The larger ones among them had had about 50 to 65 starts on PET-MAD, where later ones have 112."], "first_starts_that_became_something_else_on_PET-MAD": {"cyclo[CCCHCHCH]*": 19, "cyclo[CCH(CHC)CH]*": 3, "cyclo[CCH(C)CHCH]*": 1, "CCHCHCC* + H*": 1}, "formation_energy_eV": {"reaction": "5 CH4(g) → CCHCHCHC* + 8.5 H2(g)", "rev-vdW-DF2": 5.78, "r²SCAN+rVV10": 6.59, "optB88-vdW": 5.67, "RPBE": 7.37, "range": "1.70 eV, 27% of their mean size (0.92 eV without RPBE)", "signs": "agree"}, "in_rev-vdW-DF2": {"bonded": "C to 2 Sc and 2 Si; C to 1 Sc (×2); C to 2 Sc and 1 Si", "bonds_to_the_slab_Å": {"C1–Si(s)": [2.01, 2.03], "C1–Sc(s)": [2.19, 2.28], "C2–Sc(s)": [2.36], "C6–Sc(s)": [2.47], "C8–Si(s)": [1.99], "C8–Sc(s)": [2.11, 2.39]}, "own_bonds_Å": {"C1–C2": 1.44, "C2–H3": 1.1, "C2–C4": 1.4, "C4–H5": 1.09, "C4–C6": 1.44, "C6–H7": 1.11, "C6–C8": 1.41}, "bader_charge_e": -3.2, "bader_charges_e": {"C1": -1.5, "C2": -0.19, "H3": -0.0, "C4": -0.11, "H5": 0.01, "C6": -0.2, "H7": -0.01, "C8": -1.2}, "work_function_eV": {"clean": 2.93, "with_it": 3.28}, "d_band_centre_of_the_bonded_atoms_when_clean_eV": 1.38, "largest_move_of_a_slab_atom_Å": 0.23, "wavenumbers_cm-1": "159 180 259 317 365 384 409 440 508 546 688 734 827 872 950 1073 1161 1193 1335 1366 1423 2904 2944 3042", "poses_and_their_eV_above_it_on_the_structures_mesh": [["C to 2 Sc and 2 Si; C to 1 Sc (×2); C to 2 Sc and 1 Si", 0.0], ["C to 2 Sc and 1 Si; C to 1 Sc (×2); C to 2 Sc and 2 Si", 0.0], ["C to 3 Sc and 1 Si (×2); C to 1 Sc (×3)", 0.34], ["C to 2 Sc and 1 Si; C to 1 Sc (×3); C to 3 Sc and 1 Si", 0.34]], "structure_Å": "C1 0.00 0.00 0.81; C2 0.66 -0.45 2.01; H3 0.23 -1.29 2.57; C4 1.86 0.10 2.51; H5 2.31 -0.39 3.38; C6 2.40 1.37 2.14; H7 3.11 1.79 2.88; C8 1.89 2.23 1.14; Si(s) 1.10 1.20 -0.37; Si(s) -1.14 -1.32 -0.24; Sc(s) -1.56 1.35 0.08; Sc(s) 1.60 -1.47 0.10; Sc(s) 3.82 1.26 0.12; Sc(s) 1.09 3.87 0.08"}, "run_times": ["a search for a fragment's poses with the learned potential PET-MAD (72 atoms): 492 s on 16 vCPUs (AMD EPYC).", "relaxations with a learned potential, and not DFT (72 atoms): 24 s on one shared H100.", "rev-vdW-DF2 relaxation of a slab, 6 runs (64 to 72 atoms): 66 to 205 s each on 16 vCPUs (AMD EPYC, Intel Xeon).", "rev-vdW-DF2 single point on a slab, with a search for lower electronic states, 3 runs (64 to 72 atoms): 26 to 395 s each on 16 vCPUs (AMD EPYC, Intel Xeon).", "r²SCAN+rVV10 single point on a slab, with a search for lower electronic states, 2 runs (64 to 72 atoms): 99 to 125 s each on 16 vCPUs (AMD EPYC).", "optB88-vdW single point on a slab, with a search for lower electronic states, 2 runs (64 to 72 atoms): 34 to 41 s each on 16 vCPUs (AMD EPYC).", "RPBE single point on a slab, with a search for lower electronic states, 2 runs (64 to 72 atoms): 46 to 48 s each on 16 vCPUs (AMD EPYC, Intel Xeon).", "rev-vdW-DF2 force constants of an adsorbate by finite differences in the DFT code, 2 runs (72 atoms): 258 to 317 s each on 16 vCPUs (AMD EPYC)."]}